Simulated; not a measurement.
{"film": "amorphous In–Al–Zn oxide (In:Al:Zn = 3:1:2)", "defect": "one added H", "method": "Plane-wave PAW DFT in our DFT code, at the one k-point (¼, ¼, ¼) and at the film's own fixed lattice. r²SCAN found the structures, with the middle of a smooth cutoff at 330 eV in the searches and then at 540 eV. HSE06, DD-PBE0 and HISS are single points at those structures, at 510 eV. DD-PBE0 has 1/ε∞ = 0.274 of exact exchange, by the film's calculated ε∞, and HISS is a double range-separated hybrid. An even number of electrons was relaxed without spin, and then tested for a lower magnetic state in r²SCAN, but in the hybrids only at saddles with a narrow gap. \"HSE06, relaxed\" is no single point, but has each structure converged again in HSE06. At each charge DFT relaxed starting structures about the site, and for a full shell that stayed there a learned potential proposed more. The lowest form at the site was taken, which needn't be the lowest in the cell. Where hops were searched, it then settled, step by step, into any lower minimum that it reaches with its electrons kept, either over less than 0.2 eV or, if that minimum is no hop away, by a way no higher than its lowest hop. Values are for the settled form unless they say otherwise. H was searched throughout one sphere, of radius 3.5 Å about an O, so its forms lie at different places. At +1 it's a hydroxyl. At −1 it was searched as H⁻ on metal, and separately as a hydroxyl beside two electrons that metals trap within 4.2 Å of the H, and a level takes the lower of those in each method unless it says otherwise. That second search mostly began by drawing two metals together as the O between them made way, or by making room for a lone pair on any Sn, Sb or Ge. It had no learned potential, hops or settling, so how fast its form arises is unknown, and charge 0 wasn't started from it. A formation energy has the Fermi level at the conduction edge, counts O from ½O₂ and H from ½H₂ at rest, and has Kumagai and Oba's correction for a charge's images. A level (q/q′) is the Fermi level at which those charges tie. Levels are counted from the same method's conduction edge in the perfect cell, with its atoms at rest, so a negative one is in the gap and a positive one in the band. A hop moves an O or H by over 1.5 Å to another site, or changes what an H is bonded to. It keeps any trapped electrons at every minimum and saddle on its way, and in r²SCAN has a barrier back of at least 0.15 eV. Its barrier is r²SCAN's highest saddle over the start, with no zero-point energy or correction for images. Where it has several, those within 0.1 eV of that one were tested too, and some lower ones, as where its prefactor is large. Its rate adds the waiting time over any of them that lengthens the wait by a quarter or more in some method. An untested one may still be the slowest. A rate is along that one way, and counts no time in any minimum but the start. A hop's end may fall further. A single hop may be undone, so these aren't the activation energies of diffusion. Rates are from harmonic transition-state theory with quantum modes and no thermal expansion, times Skodje and Truhlar's tunnelling factor for a parabolic barrier. A prefactor is one saddle's rate divided by exp(−barrier/kT), so it includes the zero-point energy, which the barrier leaves out. Every method's rate has r²SCAN's prefactor, in which any other mode within 15 cm⁻¹ of zero counts as 15. A site that has no such form, as one that traps nothing, has no value. A hop is a site's lowest of its sort in r²SCAN, even where the defect would sooner ionise. A site has no value where none of that sort was converged, and may have none where its search suggests a lower one, so those that have one needn't be typical. Nor has it one in a method in which the hop is shallow, with a filled level at its start or a counted saddle over the conduction edge or within 0.3 eV of it. Two sites of a cell that give the same values, as where they lead to one form, count once. Each quantity is over the sites that have it in all the methods shown, and a method that lacks over a fifth of its sites isn't shown. Sites are grouped by the metals about the vacant site, the hydroxyl's O or the hydride, and for a level about the O that was taken out.", "film's_making": "The film is modelled by 6 cubic and periodic cells of 154 atoms, with no surface and no hydrogen of their own. They're fully oxidised (In at +3, Al at +3, Zn at +2), so no cation dopes them, and they have no carriers. A learned potential cooled each from a melt, at 30 K/ps from 1,900 to 700 K, at no pressure. Its cations began mixed at random, and cells so small can't show whether they would separate. r²SCAN relaxed the cells to zero pressure, though a cube keeps a shear stress, mostly of 1 to 2 GPa, and aged them: it put a vacancy (neutral, and +2) or a proton at each O, or a hydride beside each metal atom, relaxed, undid that and relaxed again, and kept forms that were over 0.04 eV lower with no O–O or metal–metal bond. A wider search can still find lower ones. A sputtered or ALD film isn't made so, and its structure may differ.", "known_errors": {"levels": "A random sample of defects was repeated, across some tens of amorphous oxides of In or Sn with various other cations. At the same structures, 34 r²SCAN levels differed in VASP by 0.03 eV, and 70 formation energies by 0.05 (root mean squares; 2 and 4% of the gap). From each method's conduction edge, 136 levels lay on average 0.53 eV higher in r²SCAN than in the RPA with G₀W₀'s edge, and 0.38 higher in HSE06 (20 and 14% of G₀W₀'s gap). DD-PBE0's and HISS's differed from the RPA's by 2 and 4% of it (root mean squares), though their gaps are 19 and 23% wider. None of those was a one-electron level, or that of a hydroxyl's own search. At 16 sites in ten oxides with other cations than In, Ga and Zn, about 50% more starts were added to r²SCAN's search for a hydroxyl at −1. Fourteen kept their energy within 0.05 eV. One came out 0.09 eV higher, and one 0.74 lower, which lowers its level by about a third of r²SCAN's gap. The following tests are of the same methods in amorphous In–Ga–Zn oxides. At 34 sites r²SCAN's search was repeated with twice the effort and another seed. Of their 60 forms, 49 kept their energy within 0.05 eV. Seven came out lower, by up to 0.4 eV (about 30% of r²SCAN's gap), and four higher, by up to 0.75. Forms in five compositions were relaxed again in cells eight times as large, in r²SCAN at the lower cutoff and with no new search. Some bare vacancies then gave their electrons to the band, and fell by 0.4 to 1.5 eV (30% of r²SCAN's gap or more), so the small cell can hold forms that a film wouldn't. They were all three neutral ones whose filled level lay within 0.3 eV of the conduction edge, three of 13 from there to 0.7, and seven of nine at +1 within 0.6, but none of 13 deeper forms. With electrons kept at the defect, 39 levels moved by 0.05 eV (root mean square; 4% of that gap), and 81 formation energies by 0.06, but 20 others, in which more than five atoms move over 0.5 Å, by 0.18 (15%). Those tests were made before the hydroxyl was searched at −1. With about twice the starts its energy stayed within 0.05 eV at 17 of 24 sites, fell at six, by up to 0.3 eV (about 25% of r²SCAN's gap), and rose at one, by 0.4. A site then also starts from the whole cell's other minima, which lowered about one in eight, by a median of 0.3 eV and up to 1.2. Others may be missed by as much. In cells eight times as large, 20 forms with two electrons trapped beside one H were relaxed again too. Five of the nine whose filled level lay over r²SCAN's conduction edge or within 0.3 eV of it gave them to the band, but none of 11 deeper ones. With their electrons kept, their levels moved by 0.05 eV (root mean square; 3% of r²SCAN's gap). With the hydroxyl, 13 r²SCAN levels differed in VASP by 0.02 eV (2% of the gap), and 11 lay on average 0.57 eV over the RPA's, HSE06's 0.36 over, DD-PBE0's 0.04 under and HISS's 0.06 over (19, 12, 1 and 2% of G₀W₀'s gap). The correction for images puts its whole charge at the H, which by a model of two point charges lowers its level by about 0.02 eV.", "hops": "A random sample of defects was repeated, across some tens of amorphous oxides of In or Sn with various other cations. At the same structures, 55 r²SCAN barriers differed in VASP by 0.04 eV (root mean square; 5% of their mean). Against the RPA at the same structures, 227 barriers differed by 14% of their mean in r²SCAN, 8% in HSE06, 7% in DD-PBE0 and 18% in HISS (root mean squares). On average r²SCAN's were 7% lower, and HISS's 7% higher. The following tests are of the same methods in amorphous In–Ga–Zn oxides, and not in this film. At 34 sites r²SCAN's search was repeated with twice the effort and another seed. Of their 50 lowest barriers, 37 stayed within 0.05 eV. The rest moved by a median of 24%, and three several-fold, mostly as the defect began in another form. At the full cutoff and with opposite finite differences, 12 hops' r²SCAN prefactors moved by 0.08 of a decade (root mean square; 20%), but the harmonic approximation itself wasn't tested. Converged again in cells eight times as large, in r²SCAN at the lower cutoff, 61 barriers moved by 0.10 eV (root mean square; 12% of their mean), and most where the defect rearranges the film widely. Nine more had saddles whose filled level lay over r²SCAN's conduction edge or within 0.3 eV of it, and at least four of those ionised. Even with their electrons kept at the defect, the nine fell by 25% on average (17% in HSE06 at those structures), and two by over 75%. "}, "lab_check": {"levels": "Nothing that this method gives for defects in this film has been checked against measurements. Against six measured amorphous oxides with Sn or Mg, HSE06's gaps were on average 31% too narrow, and HISS's and DD-PBE0's 12 and 15% off (root mean squares). What follows is of the same method in oxides of In, Ga and Zn alone. We found no measured thermodynamic level or formation energy of this defect in an amorphous film, so those and their trends with composition are unchecked. r²SCAN and HSE06 make H a shallow donor in crystalline ZnO, In₂O₃ and β-Ga₂O₃, as H or muonium is observed to be, while DD-PBE0 and HISS put its (+1/−1) level 0.3 eV under β-Ga₂O₃'s conduction edge. In dense amorphous InGaZnO₄ each method makes the lowest H⁺ stabler than the lowest H⁻ up to the conduction edge, in all eight cells, and in HSE06 no neutral atom was stable at any of 58 sites, as measured carriers and muons imply. A hydroxyl beside two trapped electrons, which was searched after that check, is stabler than the cell's lowest H⁺ at the edge in one of them in DD-PBE0 and HISS, and in none in r²SCAN or HSE06. With no bar set, H⁻'s filled level there (at the 50 or so sites where it stood out from the valence band) was on average 27% shallower in HSE06 than a measured state that grows with H but may be OH's, and 3 to 6% deeper in HISS and DD-PBE0. Five of hydrogen's harmonic wavenumbers in crystalline ZnO and In₂O₃ were 5.3% from measured ones in r²SCAN (root mean square, with the stretches' anharmonicity taken out), which just misses our bar of 5%. HSE06's gap of amorphous InGaZnO₄ is 21% under measured ones, and DD-PBE0's and HISS's are 8 to 9% over.", "hops": "Nothing that this method gives for defects in this film has been checked against measurements. Against six measured amorphous oxides with Sn or Mg, HSE06's gaps were on average 31% too narrow, and HISS's and DD-PBE0's 12 and 15% off (root mean squares). What follows is of the same method in oxides of In, Ga and Zn alone. We found no measurement of single hops in a film, or of H⁻'s, so only H⁺'s long-range diffusion was tested. For H⁺ in crystalline In₂O₃, HSE06's diffusivity at 450 °C was 6 times the measured one, within our bar of 30 times, but its activation energy was 44% (0.21 eV) too high, which misses our bar of 25%. In amorphous InGaZnO₄, HSE06's diffusivity (a geometric mean of eight cells) was off from four measured ones by a factor of 12 (from the logarithms' root mean square), within the bar of 30, being about 12 times too low at 100 °C and 19 times too high at 400. Its activation energy was 54% (0.44 eV) over the slope through those four, which misses the bar of 25%, and the other methods' were 46 to 68% over. The search was widened after the first comparison, in which HSE06 had a factor of 14 and 61%. The four are from one study, by way of a later paper's figure, of films rich in H whose ratio we took to be 1:1:1, and don't lie on one line: deuterium's slope up to 200 °C is 0.89 eV, and H's from 300 °C is 1.29. In crystalline ZnO, where we set no bar as measured slopes disagree, HSE06's diffusivity at 300 °C was about 85 times two measured ones, which traps may lower. Models of films' anneals and transistors' drift that were built on like calculations have missed their tests against measurements."}, "density_g/cm³": 5.88, "sites": "18 in 6 cells, each chosen at random, apart from its cell's others", "mean_gap_eV": {"r²SCAN": 1.37, "HSE06": 2.45, "DD-PBE0": 3.38, "HISS": 3.36, "HSE06, relaxed": 2.51}, "sites_that_trap_no_further_electrons_in_r²SCAN,_which_alone_searched_them": 0, "other_sites_by_their_stable_charge_at_the_conduction_edge,_before_any_hop": {"r²SCAN": {"+1": 18}, "HSE06": {"+1": 18}, "DD-PBE0": {"+1": 16, "−1": 2}, "HISS": {"+1": 16, "−1": 2}, "HSE06, relaxed": {"+1": 16}}, "sites_whose_lowest_way_out_found_in_r²SCAN_is_to_ionise,_by_charge": {"−1": 2}, "the level (+1/−1) from the conduction edge, in eV": {"sites": 16, "mean": {"r²SCAN": 0.79, "HSE06": 0.61, "DD-PBE0": 0.23, "HISS": 0.32, "HSE06, relaxed": 0.56}, "standard_deviation": {"r²SCAN": 0.2, "HSE06": 0.21, "DD-PBE0": 0.22, "HISS": 0.25, "HSE06, relaxed": 0.22}, "least": {"r²SCAN": 0.34, "HSE06": 0.2, "DD-PBE0": -0.18, "HISS": -0.05, "HSE06, relaxed": 0.15}, "most": {"r²SCAN": 1.11, "HSE06": 0.93, "DD-PBE0": 0.54, "HISS": 0.69, "HSE06, relaxed": 0.89}, "note": "At 9 of those 16 sites it rests on a form that is shallow in r²SCAN, with a filled level over the conduction edge or within 0.3 eV of it, and half or more of such forms ionised in a larger cell of an In–Ga–Zn oxide."}, "the level (+1/−1) from the conduction edge once each charge has made the most downhill of its lowest few hops, if any, in eV": {"sites": 16, "mean": {"r²SCAN": 0.8, "HSE06": 0.62, "DD-PBE0": 0.24, "HISS": 0.32, "HSE06, relaxed": 0.57}, "standard_deviation": {"r²SCAN": 0.17, "HSE06": 0.19, "DD-PBE0": 0.19, "HISS": 0.22, "HSE06, relaxed": 0.19}, "least": {"r²SCAN": 0.54, "HSE06": 0.37, "DD-PBE0": -0.03, "HISS": -0.02, "HSE06, relaxed": 0.31}, "most": {"r²SCAN": 1.11, "HSE06": 0.93, "DD-PBE0": 0.54, "HISS": 0.69, "HSE06, relaxed": 0.89}, "note": "At 9 of those 16 sites it rests on a form that is shallow in r²SCAN, with a filled level over the conduction edge or within 0.3 eV of it, and half or more of such forms ionised in a larger cell of an In–Ga–Zn oxide."}, "the formation energy at charge +1, in eV": {"sites": 17, "mean": {"r²SCAN": -0.94, "HSE06": -0.79, "DD-PBE0": -0.41, "HISS": -0.46, "HSE06, relaxed": -0.75}, "standard_deviation": {"r²SCAN": 0.21, "HSE06": 0.25, "DD-PBE0": 0.26, "HISS": 0.31, "HSE06, relaxed": 0.27}, "least": {"r²SCAN": -1.37, "HSE06": -1.26, "DD-PBE0": -0.88, "HISS": -0.97, "HSE06, relaxed": -1.24}, "most": {"r²SCAN": -0.64, "HSE06": -0.41, "DD-PBE0": -0.01, "HISS": 0.08, "HSE06, relaxed": -0.32}, "HSE06's_mean_by_the_metals": {"In2Zn": "-0.71 at 6 sites", "In3": "-0.79 at 6 sites"}}, "the formation energy at charge −1, in eV": {"sites": 17, "mean": {"r²SCAN": 0.68, "HSE06": 0.46, "DD-PBE0": 0.08, "HISS": 0.21, "HSE06, relaxed": 0.41}, "standard_deviation": {"r²SCAN": 0.34, "HSE06": 0.32, "DD-PBE0": 0.33, "HISS": 0.34, "HSE06, relaxed": 0.33}, "least": {"r²SCAN": -0.08, "HSE06": -0.21, "DD-PBE0": -0.58, "HISS": -0.36, "HSE06, relaxed": -0.26}, "most": {"r²SCAN": 1.24, "HSE06": 1.05, "DD-PBE0": 0.69, "HISS": 0.91, "HSE06, relaxed": 0.99}, "note": "At 10 of those 17 sites it rests on a form that is shallow in r²SCAN, with a filled level over the conduction edge or within 0.3 eV of it, and half or more of such forms ionised in a larger cell of an In–Ga–Zn oxide."}, "the highest filled Kohn–Sham level with over 8% on H, where that is near or over the valence edge, at charge −1, from the conduction edge, in eV": {"sites": 14, "mean": {"HSE06": -1.91, "DD-PBE0": -2.81, "HISS": -2.71, "HSE06, relaxed": -1.97}, "standard_deviation": {"HSE06": 0.2, "DD-PBE0": 0.2, "HISS": 0.23, "HSE06, relaxed": 0.19}, "least": {"HSE06": -2.33, "DD-PBE0": -3.24, "HISS": -3.2, "HSE06, relaxed": -2.39}, "most": {"HSE06": -1.67, "DD-PBE0": -2.56, "HISS": -2.42, "HSE06, relaxed": -1.71}, "HSE06's_mean_by_the_metals": {"In2": "-1.96 at 4 sites", "InZn": "-1.95 at 6 sites", "Zn2": "-1.84 at 3 sites"}, "note": "It leaves out any site whose level is buried in the valence band in one of these methods, and so may be too shallow."}, "the trapped electrons' Kohn–Sham level, where it's the highest filled one, at charge −1, from the conduction edge, in eV": {"sites": 17, "mean": {"r²SCAN": -0.26, "HSE06": -0.78, "DD-PBE0": -1.59, "HISS": -1.24, "HSE06, relaxed": -0.92}, "standard_deviation": {"r²SCAN": 0.34, "HSE06": 0.43, "DD-PBE0": 0.46, "HISS": 0.53, "HSE06, relaxed": 0.34}, "least": {"r²SCAN": -1.06, "HSE06": -1.72, "DD-PBE0": -2.57, "HISS": -2.33, "HSE06, relaxed": -1.75}, "most": {"r²SCAN": 0.28, "HSE06": -0.05, "DD-PBE0": -0.79, "HISS": -0.32, "HSE06, relaxed": -0.47}, "note": "It leaves out any site whose level is buried in the valence band in one of these methods, and so may be too shallow. At 11 of those 17 sites it rests on a form that is shallow in r²SCAN, with a filled level over the conduction edge or within 0.3 eV of it, and half or more of such forms ionised in a larger cell of an In–Ga–Zn oxide."}, "the level (+1/−1) from the conduction edge with H⁻ alone at −1, in eV": {"sites": 16, "mean": {"r²SCAN": 1.08, "HSE06": 0.94, "DD-PBE0": 0.55, "HISS": 0.59, "HSE06, relaxed": 0.9}, "standard_deviation": {"r²SCAN": 0.2, "HSE06": 0.21, "DD-PBE0": 0.21, "HISS": 0.25, "HSE06, relaxed": 0.21}, "least": {"r²SCAN": 0.81, "HSE06": 0.66, "DD-PBE0": 0.25, "HISS": 0.23, "HSE06, relaxed": 0.62}, "most": {"r²SCAN": 1.53, "HSE06": 1.4, "DD-PBE0": 1.01, "HISS": 1.08, "HSE06, relaxed": 1.37}}, "the formation energy at charge −1 with H⁻ alone, in eV": {"sites": 17, "mean": {"r²SCAN": 1.23, "HSE06": 1.1, "DD-PBE0": 0.7, "HISS": 0.73, "HSE06, relaxed": 1.06}, "standard_deviation": {"r²SCAN": 0.26, "HSE06": 0.25, "DD-PBE0": 0.25, "HISS": 0.29, "HSE06, relaxed": 0.25}, "least": {"r²SCAN": 0.77, "HSE06": 0.71, "DD-PBE0": 0.31, "HISS": 0.26, "HSE06, relaxed": 0.66}, "most": {"r²SCAN": 1.7, "HSE06": 1.54, "DD-PBE0": 1.14, "HISS": 1.22, "HSE06, relaxed": 1.51}, "HSE06's_mean_by_the_metals": {"In2": "1.15 at 6 sites", "InZn": "1.07 at 7 sites", "Zn2": "1.07 at 3 sites"}}, "the energy at charge −1 of the hydroxyl beside trapped electrons, over H⁻'s, in eV": {"sites": 16, "mean": {"r²SCAN": -0.54, "HSE06": -0.63, "DD-PBE0": -0.6, "HISS": -0.49, "HSE06, relaxed": -0.64}, "standard_deviation": {"r²SCAN": 0.36, "HSE06": 0.34, "DD-PBE0": 0.35, "HISS": 0.38, "HSE06, relaxed": 0.34}, "least": {"r²SCAN": -1.07, "HSE06": -1.06, "DD-PBE0": -1.06, "HISS": -1.11, "HSE06, relaxed": -1.06}, "most": {"r²SCAN": 0.05, "HSE06": -0.01, "DD-PBE0": 0.03, "HISS": 0.24, "HSE06, relaxed": -0.02}, "note": "At 11 of those 16 sites it rests on a form that is shallow in r²SCAN, with a filled level over the conduction edge or within 0.3 eV of it, and half or more of such forms ionised in a larger cell of an In–Ga–Zn oxide."}, "the barrier of the lowest hop found at charge +1 (the proton moves to another O), in eV": {"sites": 15, "mean": {"r²SCAN": 0.63, "HSE06": 0.64, "DD-PBE0": 0.65, "HISS": 0.69, "HSE06, relaxed": 0.64}, "standard_deviation": {"r²SCAN": 0.21, "HSE06": 0.25, "DD-PBE0": 0.25, "HISS": 0.28, "HSE06, relaxed": 0.25}, "least": {"r²SCAN": 0.28, "HSE06": 0.16, "DD-PBE0": 0.16, "HISS": 0.14, "HSE06, relaxed": 0.18}, "most": {"r²SCAN": 0.97, "HSE06": 1.07, "DD-PBE0": 1.1, "HISS": 1.24, "HSE06, relaxed": 1.08}, "HSE06's_mean_by_the_metals": {"In2Zn": "0.64 at 6 sites", "In3": "0.64 at 6 sites"}}, "log10 of the rate per second of the lowest hop found at charge +1 (the proton moves to another O), at 100 °C": {"sites": 15, "mean": {"r²SCAN": 5.6, "HSE06": 5.5, "DD-PBE0": 5.4, "HISS": 4.9, "HSE06, relaxed": 5.5}, "standard_deviation": {"r²SCAN": 3.0, "HSE06": 3.4, "DD-PBE0": 3.5, "HISS": 3.8, "HSE06, relaxed": 3.5}, "note": "At 1 of the 18 sites the hop is too fast for the theory in some method, and the mean takes its formula's rate all the same, up to kT/h."}, "log10 of the rate per second of the lowest hop found at charge +1 (the proton moves to another O), at 250 °C": {"sites": 15, "mean": {"r²SCAN": 7.8, "HSE06": 7.7, "DD-PBE0": 7.6, "HISS": 7.2, "HSE06, relaxed": 7.7}, "standard_deviation": {"r²SCAN": 2.1, "HSE06": 2.4, "DD-PBE0": 2.4, "HISS": 2.6, "HSE06, relaxed": 2.4}, "note": "At 1 of the 18 sites the hop is too fast for the theory in some method, and the mean takes its formula's rate all the same, up to kT/h."}, "log10 of the rate per second of the lowest hop found at charge +1 (the proton moves to another O), at 400 °C": {"sites": 15, "mean": {"r²SCAN": 9.0, "HSE06": 8.9, "DD-PBE0": 8.8, "HISS": 8.6, "HSE06, relaxed": 8.9}, "standard_deviation": {"r²SCAN": 1.6, "HSE06": 1.8, "DD-PBE0": 1.8, "HISS": 2.0, "HSE06, relaxed": 1.8}, "note": "At 1 of the 18 sites the hop is too fast for the theory in some method, and the mean takes its formula's rate all the same, up to kT/h."}, "the barrier of the lowest hop found at charge −1 (H moves among the metals), in eV": {"sites": 16, "mean": {"r²SCAN": 0.74, "HSE06": 0.75, "DD-PBE0": 0.75, "HISS": 0.8, "HSE06, relaxed": 0.75}, "standard_deviation": {"r²SCAN": 0.39, "HSE06": 0.39, "DD-PBE0": 0.4, "HISS": 0.43, "HSE06, relaxed": 0.39}, "least": {"r²SCAN": 0.25, "HSE06": 0.25, "DD-PBE0": 0.25, "HISS": 0.23, "HSE06, relaxed": 0.27}, "most": {"r²SCAN": 1.52, "HSE06": 1.52, "DD-PBE0": 1.53, "HISS": 1.65, "HSE06, relaxed": 1.5}, "HSE06's_mean_by_the_metals": {"In2": "0.80 at 6 sites", "InZn": "0.65 at 6 sites", "Zn2": "0.99 at 3 sites"}, "note": "In r²SCAN the defect would probably ionise first at 1 of them."}, "log10 of the rate per second of the lowest hop found at charge −1 (H moves among the metals), at 100 °C": {"sites": 16, "mean": {"r²SCAN": 3.1, "HSE06": 2.9, "DD-PBE0": 2.9, "HISS": 2.2, "HSE06, relaxed": 2.9}, "standard_deviation": {"r²SCAN": 4.9, "HSE06": 4.8, "DD-PBE0": 4.9, "HISS": 5.3, "HSE06, relaxed": 4.8}}, "log10 of the rate per second of the lowest hop found at charge −1 (H moves among the metals), at 250 °C": {"sites": 16, "mean": {"r²SCAN": 5.9, "HSE06": 5.8, "DD-PBE0": 5.7, "HISS": 5.3, "HSE06, relaxed": 5.7}, "standard_deviation": {"r²SCAN": 3.4, "HSE06": 3.3, "DD-PBE0": 3.4, "HISS": 3.7, "HSE06, relaxed": 3.3}}, "log10 of the rate per second of the lowest hop found at charge −1 (H moves among the metals), at 400 °C": {"sites": 16, "mean": {"r²SCAN": 7.4, "HSE06": 7.4, "DD-PBE0": 7.3, "HISS": 7.0, "HSE06, relaxed": 7.3}, "standard_deviation": {"r²SCAN": 2.6, "HSE06": 2.5, "DD-PBE0": 2.5, "HISS": 2.8, "HSE06, relaxed": 2.5}}, "the barrier of the lowest hop found at charge −1 (from H on metal to a hydroxyl), in eV": {"sites": 10, "mean": {"HSE06": 1.15, "DD-PBE0": 1.19, "HISS": 1.37, "HSE06, relaxed": 1.15}, "standard_deviation": {"HSE06": 0.47, "DD-PBE0": 0.48, "HISS": 0.5, "HSE06, relaxed": 0.47}, "least": {"HSE06": 0.52, "DD-PBE0": 0.56, "HISS": 0.68, "HSE06, relaxed": 0.52}, "most": {"HSE06": 1.87, "DD-PBE0": 1.91, "HISS": 2.13, "HSE06, relaxed": 1.87}, "HSE06's_mean_by_the_metals": {"In2": "1.30 at 4 sites", "InZn": "0.81 at 3 sites"}, "note": "In r²SCAN the defect would probably ionise first at 2 of them, and the hop is shallow at 7 of them, where a larger cell would probably lower its barrier."}, "log10 of the rate per second of the lowest hop found at charge −1 (from H on metal to a hydroxyl), at 100 °C": {"sites": 10, "mean": {"HSE06": -1.0, "DD-PBE0": -1.5, "HISS": -3.8, "HSE06, relaxed": -1.0}, "standard_deviation": {"HSE06": 5.9, "DD-PBE0": 6.0, "HISS": 6.3, "HSE06, relaxed": 5.9}}, "log10 of the rate per second of the lowest hop found at charge −1 (from H on metal to a hydroxyl), at 250 °C": {"sites": 10, "mean": {"HSE06": 3.1, "DD-PBE0": 2.7, "HISS": 1.1, "HSE06, relaxed": 3.1}, "standard_deviation": {"HSE06": 4.1, "DD-PBE0": 4.2, "HISS": 4.4, "HSE06, relaxed": 4.1}}, "log10 of the rate per second of the lowest hop found at charge −1 (from H on metal to a hydroxyl), at 400 °C": {"sites": 10, "mean": {"HSE06": 5.4, "DD-PBE0": 5.1, "HISS": 3.8, "HSE06, relaxed": 5.4}, "standard_deviation": {"HSE06": 3.1, "DD-PBE0": 3.1, "HISS": 3.3, "HSE06, relaxed": 3.1}}}